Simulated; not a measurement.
{"formula": "Pb5Bi2Te2Se6", "space_group": "P-3m1", "property": "relaxed structure and formation energy", "method": {"name": "r²SCAN+rVV10", "program": "dft", "known_error": "On layered crystals in our tests, it missed measured formation enthalpies by 0.08 eV per atom and volumes by 1.9% on average. Its competing phases and elements may have used any of our builds. Put on one zero, their energies agreed within 0.13 meV per atom in nine of ten, but about one magnetic run in fifty ended in another state."}, "notes": ["A learned potential took the relaxation's first steps, and DFT finished it. No distortion of lower symmetry was looked for, except any that an order of spins or orbitals brings, so the crystal may be unstable against one.", "The values with spin–orbit coupling rest on a further run, with no atom moved. All the others leave it out. In our tests on four compounds of Pb, formation energies lay 0.12 eV per atom below measured enthalpies on average without the coupling, and 0.03 below with it.", "The hull is built from a list of measured and predicted phases of these elements, in the same method. Most of those were relaxed by a learned potential and then loosely by DFT, which in a few left the potential's cell as it was.", "Without spin–orbit coupling, which lowers free atoms of Tl, Pb, Bi and Po, the cohesive energy is too high.", "A label such as Pb1 counts that element's sites, in the structure's order.", "Our list of phases has no other structure of this formula, so none was compared.", "Its two gaps alone don't show whether spin–orbit coupling has inverted the bands.", "Without spin–orbit coupling, the gap in r²SCAN+rVV10 of a compound of Pb, Bi or Po can be far wider than the real one, as it is in PbTe and Bi₂Te₃.", "With spin–orbit coupling a gap in r²SCAN+rVV10 is usually too narrow, unless the bands are inverted, so it needn't be nearer the real one than the gap without."], "caution": "Some of these results are doubtful; see the notes after them.", "structure": {"cell": {"a": 4.329, "c": 28.005}, "sites": [["Pb", "1a", 0, 0, 0], ["Pb", "2d", "1/3", "2/3", 0.1271], ["Pb", "2d", "1/3", "2/3", 0.7457], ["Bi", "2c", 0, 0, 0.3834], ["Te", "2d", "1/3", "2/3", 0.5546], ["Se", "2c", 0, 0, 0.1905], ["Se", "2d", "1/3", "2/3", 0.3175], ["Se", "2d", "1/3", "2/3", 0.9365]], "relaxed_in": "r²SCAN+rVV10", "before_relaxation": {"source": "a guess, made by putting other elements into another crystal's structure, and relaxing or resizing it with learned potentials", "space_group": "P-3m1", "cell": {"a": 4.369, "c": 28.43}, "sites": [["Pb", "1a", 0, 0, 0], ["Pb", "2d", "1/3", "2/3", 0.1261], ["Pb", "2d", "1/3", "2/3", 0.7479], ["Bi", "2c", 0, 0, 0.3794], ["Te", "2d", "1/3", "2/3", 0.5597], ["Se", "2c", 0, 0, 0.1881], ["Se", "2d", "1/3", "2/3", 0.3138], ["Se", "2d", "1/3", "2/3", 0.9373]]}}, "values": {"formation_energy_eV_per_atom": -0.562, "energy_above_hull_meV_per_atom": 0, "cohesive_energy_eV_per_atom": 3.35, "band_gap_eV": 0.56, "gap_is_direct": true, "least_direct_gap_eV": 0.56, "density_g_per_cm3": 7.98, "volume_Å3_per_atom": 30.29, "magnetic_order": "none", "formation_energy_with_spin_orbit_eV_per_atom": -0.463, "band_gap_with_spin_orbit_eV": 0.08, "least_direct_gap_with_spin_orbit_eV": 0.08, "dimensions_of_bonding": 2, "is_polar": false, "nearest_neighbours_Å": {"Bi–Te": 3.04, "Pb–Se": 3.06}, "neighbours": {"Pb1, Pb2 and Pb3": "6 Se at 3.06 to 3.07 Å [PbSe₆ octahedron]", "Bi": "3 Te at 3.04 Å and 3 Se at 3.11 Å [BiTe₃Se₃ octahedron]", "Te": "3 Bi at 3.04 Å", "Se1 and Se3": "6 Pb at 3.07 Å", "Se2": "3 Pb at 3.06 Å and 3 Bi at 3.11 Å"}, "lowest_mixture_of_other_formulas": [{"formula": "Pb2Bi2Te2Se3", "space_group": "P-3m1", "share_of_atoms": 0.6, "formation_energy_eV_per_atom": -0.49, "structure_is_by_analogy": true}, {"formula": "PbSe", "space_group": "Fm-3m", "share_of_atoms": 0.4, "formation_energy_eV_per_atom": -0.669, "structure_is_from": "the Materials Project"}], "energy_above_that_mixture_meV_per_atom": 0}, "notes_on_the_results": {"notes": ["With a gap as narrow as this crystal's, r²SCAN+rVV10 can put the wrong valley lowest, as it does in Ge.", "Through their 6 Se, Pb1 and Pb2 each share edges with 12 Pb, and corners with 6 Pb (Pb–Se–Pb 180°). Through its 6 Se, Pb3 shares edges with 9 Pb and 3 Bi, and corners with 3 Pb (Pb–Se–Pb 180°) and 3 Bi. Through its 3 Te and 3 Se, Bi shares edges with 3 Pb and 6 Bi, and corners with 3 Pb.", "The strongest bonds, judged by their lengths, form layers, and the shortest contact between those is Te–Te at 3.95 Å.", "The formation energy is relative to fcc Pb, rhombohedral Bi, trigonal Te and trigonal Se.", "No moments survive from a start with parallel spins.", "The band gap is direct, at A."]}, "run_times": {"relaxation_and_ground_state": ["The learned potential PET-MAD, first guess at the structure, which DFT may not use (15 atoms): 12 s on 4 vCPUs (AMD EPYC).", "r²SCAN+rVV10 single point, 2 runs (15 atoms): 28 s (36 k-points) and 40 s (27 k-points, spin-polarised) on 4 vCPUs (Intel Xeon).", "r²SCAN+rVV10 relaxation, 2 runs (15 atoms): 13 s (49 k-points, 7 steps) and 17 s (144 k-points, 4 steps) on 16 vCPUs (Intel Xeon).", "r²SCAN+rVV10 single point with band energies (15 atoms, 98 k-points, bands at 46 k-points): 8 s on 16 vCPUs (AMD EPYC).", "r²SCAN+rVV10 single point with band energies (15 atoms, 98 k-points, bands at 3 k-points): 47 s on 4 vCPUs (Intel Xeon).", "r²SCAN+rVV10+SOC single point with band energies, 2 runs (15 atoms, 36 k-points): 17 s (with a search for the band edges over many further k-points) and 19 s (bands at 9 k-points) on 16 vCPUs (Intel Xeon).", "Together these used 28 vCPU-minutes."]}}